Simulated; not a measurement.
{"formula": "Bi4Ge3O12", "space_group": "I-43d", "property": "the electronic and static permittivities, Born charges and optical vibrations at Γ", "method": {"name": "the dielectric response, starting from the crystal as relaxed in RPBE", "program": "our DFT code", "run_in": "RPBE", "as_run": ["Our DFT code calculated the response to a field and the vibrations at Γ by perturbation theory in RPBE, for the relaxed crystal."], "by_quantity": ["birefringence: RPBE, of the electrons alone, at long wavelengths; in size", "refractive index: RPBE, of the electrons alone, at long wavelengths"], "in_general": "Perturbation theory gives the electronic permittivity and, except in most magnets, the Born charges. Where it can't take the ground state's functional, another stands in. Harmonic vibrations give the ions' part. Against measurements, r²SCAN's electronic permittivity was typically 5% off (HSE06's 2%), at worst 31% high or 66% low, and the top frequency 3%. Across 120 crystals, r²SCAN's static permittivity was typically 4% off below 20, and 21% above. Our DFT code gives the electrons' response and force constants. A repeat uses VASP. Our own scripts take slopes where runs give only forces or Berry phases, impose symmetry and sum rules, find the modes, and apply Gonze and Lee's formulas."}, "notes": ["Our DFT code calculated the response to a field and the vibrations at Γ by perturbation theory in RPBE, for the relaxed crystal."], "structure": {"cell": {"a": 10.908}, "sites": [["Bi", "16c", 0.0932, 0.0932, 0.0932], ["Ge", "12a", 0.375, 0, 0.25], ["O", "48e", 0.0401, 0.1223, 0.681]], "relaxed_in": "RPBE", "starting_structure": "a measured one from the Crystallography Open Database"}, "values": {"electronic_permittivity": 4.35, "static_permittivity": 15.8, "refractive_index": 2.086, "birefringence": 0, "lowest_optical_vibration_at_Γ_in_cm⁻¹": 42, "highest_vibration_at_Γ_without_the_longitudinal_shift_in_cm⁻¹": 750, "highest_vibration_at_Γ_with_the_longitudinal_shift_in_cm⁻¹": 750}, "notes_on_the_results": {"notes": ["Electronic permittivity ε∞, with the ions held: 4.35. Well below the gap and above the vibrations, the mean gives a refractive index of 2.086.", "Born charges in e, as means over directions: Bi +4.10 (principal values +3.24, +4.54 and +4.54), Ge +3.75, O −2.31 (principal values −3.65, −2.24 and −1.03).", "Static permittivity, with the ions free and the cell held: 15.8. Of the 11.5 that the ions add to the mean, 4.79 comes from the vibration at 129 cm⁻¹ (kinetic energy 42% O, 31% Ge and 27% Bi), 1.87 from that at 342 cm⁻¹ (74% O and 25% Ge) and 1.62 from that at 50 cm⁻¹ (81% Bi). The polar vibrations' mean frequency, weighted by what each adds and taken over inverse squares, is 107 cm⁻¹.", "Optical vibrations at Γ, without the longitudinal shift, run from 42 to 750 cm⁻¹, and number 111. The lowest one's kinetic energy is 77% Bi and 15% O, and the highest one's 99% O. With the field that a long polar wave brings, the polar vibrations reach 749 cm⁻¹ at most, so the highest frequency is still the 750 of one that isn't polar."]}, "run_times": {"this_calculation": ["Our DFT code, RPBE DFPT Γ-point phonons, permittivity and Born charges with their ground state (38 atoms, 3×3×3 k-mesh): 6.5 min on 16 vCPUs (AMD EPYC)."]}}